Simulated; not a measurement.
{"formula": "EuSb2O4Cl", "space_group": "P4/mmm", "property": "Bader charges", "method": {"name": "r²SCAN, with Bader's analysis of the density", "program": "our DFT code", "known_error": "In our tests on over 100 crystals, our DFT code's and VASP's mean charges of an element differed by 0.01 e in the median, and by about 0.3 e at most, in perchlorates, where our DFT code's match a calculation with all the electrons."}, "notes": ["A Bader charge is not an oxidation state: in a salt it's usually smaller, and in an alloy it also counts how the atoms share the space.", "Our own script averages the atoms' charges, and gives any maximum of the density on a bond between two like atoms of a non-metal or metalloid to those atoms.", "The values leave out spin–orbit coupling.", "The remaining notes are on the crystal's structure and ground state.", "r²SCAN puts Eu's filled 4f levels too high, which narrows the gap of a compound of divalent Eu or closes it, and its volume can be 5% too small. It also binds trivalent Eu too weakly, by about 0.6 eV for each Eu atom beyond its usual error, in our test against measurement.", "Beside the open 4f shell of trivalent Ce, Eu or Yb, the gap in r²SCAN usually opens at the 4f levels, and was 4 to 8 times too narrow in our tests on five oxides.", "r²SCAN can choose the wrong magnetic order, or give one to a crystal that really has none."], "caution": "The crystal's structure or ground state is in some doubt; see the notes after the results.", "values": {"mean_charges_e": {"Eu": 2.1, "Sb": 1.96, "O": -1.32, "Cl": -0.74}, "mean_basin_volumes_Å3": {"Eu": 14.2, "Sb": 17.8, "O": 12.9, "Cl": 26.6}}, "structure": {"cell": {"a": 3.799, "c": 8.86}, "sites": [["Eu", "1a", 0, 0, 0], ["Sb", "2h", 0.5, 0.5, 0.2806], ["O", "4i", 0, 0.5, 0.1644], ["Cl", "1b", 0, 0, 0.5]], "relaxed_in": "r²SCAN", "starting_structure": "a calculated one from the Alexandria database"}, "ground_state": {"method": "r²SCAN", "program": "our DFT code", "energy_above_hull_meV_per_atom": 33, "magnetic_order": "antiferromagnetic"}, "notes_on_the_results": {"notes": ["The remaining notes are on the crystal's structure and ground state.", "Another structure of this formula, one built by analogy with a form of YSb₂O₄Cl, in space group P42_12, lies 32 meV per atom below the crystal.", "Its Eu has a moment of about 6 μB, which marks it as trivalent, or nearly so. The real trivalent ion has no moment in its ground state, since its orbital moment, which is left out here, cancels its spin. r²SCAN also puts its one empty majority-spin 4f level at or just above the Fermi level, which closes any real gap or makes it far too narrow."]}, "run_times": {"this_property": ["Our DFT code, r²SCAN single point with Bader charges (16 atoms, 400 k-points, spin-polarised): 28 s on 16 vCPUs (Intel Xeon)."]}}